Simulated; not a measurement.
{"material": "CuZn(110) on WC-ended W₂C(110) (ζ-Fe₂N structure)", "family": "metal films on conducting carbides and nitrides", "design": {"metal": "CuZn(110)", "substrate": "W2C(110):WC"}, "interface": "CuZn(110) on WC-ended W₂C(110) (ζ-Fe₂N structure)", "metal_structure": "caesium chloride", "model": "A clean film on a clean face, at 0 K. It is strained to a common cell with at least six of its atoms to a layer, and never to a smaller one or a multiple of that, even where the two lattices match, so it usually meets the face at many different sites. The work of adhesion is the work to part them, or twice the metal's surface energy if that is less. The contact angle follows from it by the Young–Dupré equation.", "method": "r²SCAN+rVV10 with PAW at 450 eV, in the DFT code. The learned potential PET-MAD searched for the face's reconstruction and the film's placing, and DFT relaxed the lowest that it found, with the ceramic's lower half held and the film's outer layers rigid. There is no dipole correction. Each material's crystal and surface energy, and an insulator's band edges, were calculated once beforehand, and aren't among this design's timed runs.", "check_against_measurements": {"summary": "The work of adhesion was compared with published wetting, mostly read at second hand (Samsonov 1980, Xiao 1996, Nicholas 1998, Frage 2002, and others). Nearly all is of liquid drops, whose works were divided by 0.78, the median ratio of the liquids' measured tensions to the calculated surface energies. Only six pairs on these crystals were scored, too few for a verdict. Changes between Ag, Cu, Co and Ni on TiN were 0.89 J/m² off, against 1.68 for predicting none. The one change of substrate was 2.7 J/m² off, against a single doubtful angle for Co on ZrN, so the least change is supported only for a change of metal. On TiN and TiC, Ag, Cu, Co and Sn came out 0.5 to 1.2 J/m² too high. Pairs that reacted in the laboratory or were disputed were left out, though some are allowed here, such as Co on TiC. The angle was not scored, and the height is unchecked. Those six are all on the rock salt structure. Two that were found later, Cu on Mo₂C and Ag on Ti₂SnC, were missed by 0.1 and 0.2 J/m². The second was calculated to wet fully, so its value is just twice silver's surface energy. The other structures are unchecked, as are films of Sb, Bi and compounds.", "properties": {"work of adhesion": {"bar": "missed, with an error in a change of 1.30 J/m² where at most 0.45 was allowed, on 4 independent changes where 8 were needed", "least_change_taken_as_resolved": "1.5 J/m²"}}}, "warnings": ["This face's ending names its highest atoms, or an ionic crystal's highest cation, which needn't make up its whole outer plane.", "The film is perfectly ordered, and none of its elements is let gather at a face. Its contact angle is only formal."], "caution": "Some of these results are doubtful; see the notes after them.", "work_of_adhesion_J_per_m2": 3.23, "work_to_part_J_per_m2": 3.23, "work_to_part_before_sides_relax_J_per_m2": 4.56, "work_to_part_by_PET_MAD_J_per_m2": 2.77, "given_back_as_sides_relax_J_per_m2": {"film": 1.08, "ceramic": 0.26}, "contact_angle_degrees": 0, "metal_surface_energy_J_per_m2": 1.61, "ceramic_surface_energy_mean_of_both_faces_J_per_m2": 3.34, "first_layer_above_highest_ceramic_atom_angstrom": 1.53, "first_layer_to_nearest_ceramic_atom": {"Cu–W": {"least_angstrom": 2.62, "mean_angstrom": 2.7, "film_atoms": 10, "film_atoms_near_the_least": 10, "near_means_within_angstrom": 0.35}, "Cu–C": {"least_angstrom": 1.98, "mean_angstrom": 2.36, "film_atoms": 10, "film_atoms_near_the_least": 7, "near_means_within_angstrom": 0.35}, "Zn–W": {"least_angstrom": 2.56, "mean_angstrom": 2.69, "film_atoms": 10, "film_atoms_near_the_least": 10, "near_means_within_angstrom": 0.35}, "Zn–C": {"least_angstrom": 2.16, "mean_angstrom": 2.74, "film_atoms": 10, "film_atoms_near_the_least": 4, "near_means_within_angstrom": 0.35}}, "in_the_top_angstrom_of_a_cell_of_the_bare_face": "2 C and 2 W", "area_angstrom2": 119.7, "film_principal_strains": [0.0497, -0.0456], "angle_as_laid_between_film_shortest_in_plane_bond_and_face_shortest_repeat_degrees": 0.0, "k_mesh": [5, 1, 1], "crystals": ["W₂C is indexed in Pbcn, with a = 4.710 Å, b = 6.064 Å, c = 5.195 Å, as DFT relaxed it. It started from the Materials Project's entry mp-2034, which PET-MAD relaxed first.", "CuZn is indexed in Pm-3m, with a = 2.906 Å, as DFT relaxed it. It started from the Crystallography Open Database's entry 9008814, which PET-MAD relaxed first."], "structure_relaxed_by_PET_MAD": {"cell_angstrom": [[0.0, 5.195, 0.0], [-23.036, 0.0, 0.0], [0.0, 0.0, 29.505]], "elements": ["W", "W", "W", "W", "W", "W", "C", "C", "C", "C", "C", "C", "C", "C", "C", "C", "C", "C", "W", "W", "W", "W", "W", "W", "W", "W", "W", "W", "W", "W", "W", "W", "W", "W", "W", "W", "W", "W", "W", "W", "W", "W", "C", "C", "C", "C", "C", "C", "C", "C", "C", "C", "C", "C", "W", "W", "W", "W", "W", "W", "W", "W", "W", "W", "W", "W", "W", "W", "W", "W", "W", "W", "W", "W", "W", "W", "W", "W", "C", "C", "C", "C", "C", "C", "C", "C", "C", "C", "C", "C", "W", "W", "W", "W", "W", "W", "W", "W", "W", "W", "W", "W", "W", "W", "W", "W", "W", "W", "Zn", "Zn", "Zn", "Zn", "Zn", "Zn", "Zn", "Zn", "Zn", "Zn", "Cu", "Cu", "Cu", "Cu", "Cu", "Cu", "Cu", "Cu", "Cu", "Cu", "Zn", "Zn", "Zn", "Zn", "Zn", "Zn", "Zn", "Zn", "Zn", "Zn", "Cu", "Cu", "Cu", "Cu", "Cu", "Cu", "Cu", "Cu", "Cu", "Cu", "Zn", "Zn", "Zn", "Zn", "Zn", "Zn", "Zn", "Zn", "Zn", "Zn", "Cu", "Cu", "Cu", "Cu", "Cu", "Cu", "Cu", "Cu", "Cu", "Cu", "Zn", "Zn", "Zn", "Zn", "Zn", "Zn", "Zn", "Zn", "Zn", "Zn", "Cu", "Cu", "Cu", "Cu", "Cu", "Cu", "Cu", "Cu", "Cu", "Cu"], "positions_angstrom": [[-4.642, 2.018, 5.8], [-12.321, 2.018, 5.8], [-19.999, 2.018, 5.8], [-0.802, 0.579, 5.801], [-8.481, 0.579, 5.801], [-16.16, 0.579, 5.801], [-6.541, 1.214, 5.5], [-14.22, 1.214, 5.5], [-21.899, 1.214, 5.5], [-2.702, 1.382, 5.501], [-10.38, 1.382, 5.501], [-18.059, 1.382, 5.501], [-4.028, 3.89, 6.342], [-11.707, 3.89, 6.342], [-19.386, 3.89, 6.342], [-0.188, 3.902, 6.342], [-7.867, 3.902, 6.342], [-15.546, 3.902, 6.342], [-5.946, 4.73, 6.638], [-13.625, 4.73, 6.638], [-21.304, 4.73, 6.638], [-2.106, 3.062, 6.638], [-9.785, 3.062, 6.638], [-17.464, 3.062, 6.638], [-3.294, 0.368, 7.41], [-10.972, 0.368, 7.41], [-18.651, 0.368, 7.41], [-7.132, 2.228, 7.411], [-14.811, 2.228, 7.411], [-22.49, 2.228, 7.411], [-4.407, 3.017, 8.35], [-12.086, 3.017, 8.35], [-19.765, 3.017, 8.35], [-0.568, 4.775, 8.35], [-8.247, 4.775, 8.35], [-15.926, 4.775, 8.35], [-5.637, 0.405, 9.237], [-13.316, 0.405, 9.237], [-20.995, 0.405, 9.237], [-1.797, 2.193, 9.237], [-9.476, 2.193, 9.237], [-17.155, 2.193, 9.237], [-3.704, 1.272, 9.292], [-11.383, 1.272, 9.292], [-19.062, 1.272, 9.292], [-7.544, 1.325, 9.292], [-15.223, 1.325, 9.292], [-22.902, 1.325, 9.292], [-1.036, 3.896, 10.202], [-8.715, 3.896, 10.202], [-16.394, 3.896, 10.202], [-4.876, 3.896, 10.202], [-12.554, 3.896, 10.202], [-20.233, 3.896, 10.202], [-2.965, 4.774, 10.249], [-10.644, 4.774, 10.249], [-18.322, 4.774, 10.249], [-6.804, 3.019, 10.249], [-14.483, 3.019, 10.249], [-22.162, 3.019, 10.249], [-0.278, 0.414, 11.182], [-7.975, 0.42, 11.189], [-15.666, 0.429, 11.177], [-4.136, 2.174, 11.175], [-11.809, 2.177, 11.169], [-19.496, 2.177, 11.191], [-1.544, 3.029, 12.054], [-9.215, 3.028, 12.087], [-16.909, 3.034, 12.076], [-5.386, 4.764, 12.069], [-13.061, 4.759, 12.066], [-20.742, 4.765, 12.073], [-2.705, 0.364, 12.972], [-10.365, 0.372, 12.999], [-18.075, 0.377, 13.014], [-6.536, 2.212, 13.002], [-14.22, 2.219, 12.999], [-21.895, 2.227, 13.015], [-0.772, 1.287, 12.98], [-8.45, 1.295, 13.035], [-16.149, 1.309, 13.015], [-4.612, 1.299, 13.012], [-12.292, 1.3, 12.981], [-19.984, 1.3, 13.029], [-4.275, 3.949, 15.773], [-12.012, 3.901, 15.771], [-19.719, 3.943, 15.855], [-0.542, 3.813, 15.805], [-8.156, 3.824, 15.831], [-15.848, 3.878, 15.765], [-22.998, 4.764, 13.941], [-7.635, 4.726, 13.91], [-15.336, 4.743, 13.852], [-3.78, 3.075, 13.862], [-11.47, 3.045, 13.862], [-19.163, 3.052, 13.932], [-5.128, 0.43, 14.817], [-12.807, 0.398, 14.754], [-20.522, 0.399, 14.821], [-1.338, 2.175, 14.727], [-8.979, 2.144, 14.85], [-16.688, 2.169, 14.817], [-6.17, 2.992, 15.574], [-13.892, 3.031, 15.553], [-21.608, 2.985, 15.584], [-2.326, 4.847, 15.624], [-10.051, 4.752, 15.611], [-17.719, 4.817, 15.613], [-19.12, 5.168, 17.848], [-16.895, 6.501, 17.71], [-21.165, 8.819, 18.046], [-25.995, 5.694, 18.025], [-23.809, 7.063, 17.463], [-28.136, 4.075, 17.797], [-32.728, 6.182, 17.841], [-30.676, 7.846, 17.77], [-35.448, 5.013, 17.569], [-37.162, 7.352, 17.95], [-19.027, 7.292, 16.425], [-16.219, 3.75, 17.715], [-21.388, 6.298, 17.57], [-26.54, 7.332, 16.303], [-23.505, 4.505, 17.685], [-28.456, 6.619, 17.705], [-33.02, 8.775, 17.98], [-30.445, 5.64, 16.419], [-34.397, 7.258, 16.349], [-38.024, 5.684, 16.324], [-20.278, 7.113, 19.801], [-17.976, 8.598, 19.637], [-22.566, 5.463, 19.78], [-27.154, 7.558, 19.738], [-24.96, 9.131, 19.733], [-29.572, 5.999, 19.816], [-34.203, 7.782, 19.814], [-31.716, 4.546, 19.827], [-36.338, 6.288, 19.936], [-38.684, 4.979, 19.802], [-17.978, 6.044, 19.931], [-38.747, 7.564, 19.834], [-20.22, 4.58, 19.975], [-24.831, 6.589, 19.929], [-22.725, 8.036, 19.766], [-27.302, 5.002, 19.921], [-31.802, 7.208, 19.884], [-29.464, 8.592, 19.841], [-34.124, 5.165, 19.746], [-36.422, 8.966, 19.742], [-18.934, 4.912, 21.95], [-16.63, 6.471, 21.95], [-21.237, 8.549, 21.95], [-25.845, 5.432, 21.95], [-23.541, 6.99, 21.95], [-28.148, 3.873, 21.95], [-32.755, 5.951, 21.95], [-30.452, 7.51, 21.95], [-35.059, 4.393, 21.95], [-37.363, 8.03, 21.95], [-18.934, 7.51, 21.95], [-16.63, 3.873, 21.95], [-21.237, 5.951, 21.95], [-25.844, 8.03, 21.95], [-23.541, 4.393, 21.95], [-28.148, 6.471, 21.95], [-32.755, 8.549, 21.95], [-30.452, 4.912, 21.95], [-35.059, 6.99, 21.95], [-37.363, 5.432, 21.95], [-20.086, 6.731, 24.005], [-17.782, 8.289, 24.005], [-22.389, 5.172, 24.005], [-26.996, 7.25, 24.005], [-24.693, 8.809, 24.005], [-29.3, 5.692, 24.005], [-33.907, 7.77, 24.005], [-31.604, 4.133, 24.005], [-36.211, 6.211, 24.005], [-38.515, 4.653, 24.005], [-17.782, 5.692, 24.005], [-38.514, 7.25, 24.005], [-20.085, 4.133, 24.005], [-24.693, 6.211, 24.005], [-22.389, 7.77, 24.005], [-26.996, 4.653, 24.005], [-31.604, 6.731, 24.005], [-29.3, 8.289, 24.005], [-33.907, 5.172, 24.005], [-36.211, 8.809, 24.005]]}, "structure_relaxed_by_DFT": {"cell_angstrom": [[0.0, 5.195, 0.0], [-23.036, 0.0, 0.0], [0.0, 0.0, 29.505]], "elements": ["W", "W", "W", "W", "W", "W", "C", "C", "C", "C", "C", "C", "C", "C", "C", "C", "C", "C", "W", "W", "W", "W", "W", "W", "W", "W", "W", "W", "W", "W", "W", "W", "W", "W", "W", "W", "W", "W", "W", "W", "W", "W", "C", "C", "C", "C", "C", "C", "C", "C", "C", "C", "C", "C", "W", "W", "W", "W", "W", "W", "W", "W", "W", "W", "W", "W", "W", "W", "W", "W", "W", "W", "W", "W", "W", "W", "W", "W", "C", "C", "C", "C", "C", "C", "C", "C", "C", "C", "C", "C", "W", "W", "W", "W", "W", "W", "W", "W", "W", "W", "W", "W", "W", "W", "W", "W", "W", "W", "Zn", "Zn", "Zn", "Zn", "Zn", "Zn", "Zn", "Zn", "Zn", "Zn", "Cu", "Cu", "Cu", "Cu", "Cu", "Cu", "Cu", "Cu", "Cu", "Cu", "Zn", "Zn", "Zn", "Zn", "Zn", "Zn", "Zn", "Zn", "Zn", "Zn", "Cu", "Cu", "Cu", "Cu", "Cu", "Cu", "Cu", "Cu", "Cu", "Cu", "Zn", "Zn", "Zn", "Zn", "Zn", "Zn", "Zn", "Zn", "Zn", "Zn", "Cu", "Cu", "Cu", "Cu", "Cu", "Cu", "Cu", "Cu", "Cu", "Cu", "Zn", "Zn", "Zn", "Zn", "Zn", "Zn", "Zn", "Zn", "Zn", "Zn", "Cu", "Cu", "Cu", "Cu", "Cu", "Cu", "Cu", "Cu", "Cu", "Cu"], "positions_angstrom": [[-4.642, 2.018, 5.8], [-12.321, 2.018, 5.8], [-19.999, 2.018, 5.8], [-0.802, 0.579, 5.801], [-8.481, 0.579, 5.801], [-16.16, 0.579, 5.801], [-6.541, 1.214, 5.5], [-14.22, 1.214, 5.5], [-21.899, 1.214, 5.5], [-2.702, 1.382, 5.501], [-10.38, 1.382, 5.501], [-18.059, 1.382, 5.501], [-4.028, 3.89, 6.342], [-11.707, 3.89, 6.342], [-19.386, 3.89, 6.342], [-0.188, 3.902, 6.342], [-7.867, 3.902, 6.342], [-15.546, 3.902, 6.342], [-5.946, 4.73, 6.638], [-13.625, 4.73, 6.638], [-21.304, 4.73, 6.638], [-2.106, 3.062, 6.638], [-9.785, 3.062, 6.638], [-17.464, 3.062, 6.638], [-3.294, 0.368, 7.41], [-10.972, 0.368, 7.41], [-18.651, 0.368, 7.41], [-7.132, 2.228, 7.411], [-14.811, 2.228, 7.411], [-22.49, 2.228, 7.411], [-4.407, 3.017, 8.35], [-12.086, 3.017, 8.35], [-19.765, 3.017, 8.35], [-0.568, 4.775, 8.35], [-8.247, 4.775, 8.35], [-15.926, 4.775, 8.35], [-5.637, 0.405, 9.237], [-13.316, 0.405, 9.237], [-20.995, 0.405, 9.237], [-1.797, 2.193, 9.237], [-9.476, 2.193, 9.237], [-17.155, 2.193, 9.237], [-3.704, 1.272, 9.292], [-11.383, 1.272, 9.292], [-19.062, 1.272, 9.292], [-7.544, 1.325, 9.292], [-15.223, 1.325, 9.292], [-22.902, 1.325, 9.292], [-1.036, 3.896, 10.202], [-8.715, 3.896, 10.202], [-16.394, 3.896, 10.202], [-4.876, 3.896, 10.202], [-12.554, 3.896, 10.202], [-20.233, 3.896, 10.202], [-2.965, 4.774, 10.249], [-10.644, 4.774, 10.249], [-18.322, 4.774, 10.249], [-6.804, 3.019, 10.249], [-14.483, 3.019, 10.249], [-22.162, 3.019, 10.249], [-0.285, 0.416, 11.153], [-7.981, 0.424, 11.168], [-15.663, 0.429, 11.153], [-4.138, 2.173, 11.156], [-11.81, 2.178, 11.152], [-19.504, 2.173, 11.172], [-1.557, 3.059, 12.08], [-9.24, 3.055, 12.095], [-16.931, 3.054, 12.08], [-5.413, 4.745, 12.076], [-13.084, 4.74, 12.078], [-20.759, 4.735, 12.089], [-2.717, 0.386, 12.952], [-10.38, 0.398, 12.989], [-18.079, 0.39, 12.999], [-6.551, 2.203, 12.986], [-14.232, 2.207, 12.975], [-21.907, 2.202, 13.013], [-0.801, 1.296, 12.962], [-8.477, 1.302, 13.008], [-16.17, 1.312, 12.989], [-4.64, 1.296, 12.985], [-12.318, 1.302, 12.964], [-19.998, 1.294, 13.01], [-4.289, 3.927, 15.772], [-11.998, 3.892, 15.784], [-19.682, 3.926, 15.844], [-0.52, 3.852, 15.781], [-8.153, 3.852, 15.816], [-15.835, 3.908, 15.746], [-23.038, 4.737, 13.873], [-7.668, 4.692, 13.856], [-15.358, 4.705, 13.804], [-3.824, 3.11, 13.81], [-11.508, 3.092, 13.817], [-19.175, 3.1, 13.855], [-5.09, 0.429, 14.802], [-12.768, 0.405, 14.755], [-20.475, 0.395, 14.812], [-1.314, 2.19, 14.737], [-8.952, 2.164, 14.83], [-16.636, 2.189, 14.798], [-6.167, 2.971, 15.534], [-13.882, 3.032, 15.518], [-21.594, 3.001, 15.542], [-2.339, 4.826, 15.569], [-10.05, 4.785, 15.568], [-17.711, 4.846, 15.576], [-19.128, 5.19, 17.768], [-16.886, 6.53, 17.674], [-21.234, 8.897, 17.983], [-25.984, 5.705, 17.946], [-23.794, 7.164, 17.473], [-28.19, 4.103, 17.758], [-32.729, 6.206, 17.787], [-30.67, 7.868, 17.714], [-35.451, 5.034, 17.57], [-37.198, 7.365, 17.908], [-18.99, 7.294, 16.358], [-16.257, 3.797, 17.678], [-21.375, 6.355, 17.489], [-26.529, 7.34, 16.26], [-23.552, 4.603, 17.62], [-28.446, 6.633, 17.645], [-33.02, 8.805, 17.909], [-30.421, 5.649, 16.371], [-34.366, 7.271, 16.299], [-38.018, 5.704, 16.272], [-20.277, 7.143, 19.713], [-17.97, 8.617, 19.576], [-22.542, 5.475, 19.716], [-27.139, 7.572, 19.661], [-24.946, 9.142, 19.656], [-29.552, 5.985, 19.742], [-34.197, 7.797, 19.741], [-31.698, 4.548, 19.755], [-36.321, 6.296, 19.866], [-38.676, 5.011, 19.74], [-17.982, 6.058, 19.856], [-38.759, 7.6, 19.775], [-20.195, 4.59, 19.893], [-24.825, 6.598, 19.847], [-22.714, 8.051, 19.715], [-27.277, 5.001, 19.848], [-31.8, 7.212, 19.809], [-29.458, 8.573, 19.798], [-34.092, 5.183, 19.69], [-36.424, 8.974, 19.684], [-18.903, 4.882, 21.863], [-16.599, 6.44, 21.863], [-21.207, 8.518, 21.863], [-25.814, 5.401, 21.863], [-23.51, 6.96, 21.863], [-28.118, 3.843, 21.863], [-32.725, 5.921, 21.863], [-30.421, 7.48, 21.863], [-35.028, 4.362, 21.863], [-37.332, 7.999, 21.863], [-18.903, 7.48, 21.863], [-16.599, 3.843, 21.863], [-21.207, 5.921, 21.863], [-25.814, 7.999, 21.863], [-23.51, 4.362, 21.863], [-28.118, 6.44, 21.863], [-32.725, 8.518, 21.863], [-30.421, 4.882, 21.863], [-35.028, 6.96, 21.863], [-37.332, 5.401, 21.863], [-20.055, 6.7, 23.918], [-17.751, 8.259, 23.918], [-22.358, 5.142, 23.918], [-26.966, 7.22, 23.918], [-24.662, 8.778, 23.918], [-29.269, 5.661, 23.918], [-33.877, 7.739, 23.918], [-31.573, 4.103, 23.918], [-36.18, 6.181, 23.918], [-38.484, 4.622, 23.918], [-17.751, 5.661, 23.918], [-38.484, 7.22, 23.918], [-20.055, 4.103, 23.918], [-24.662, 6.181, 23.918], [-22.358, 7.739, 23.918], [-26.966, 4.622, 23.918], [-31.573, 6.7, 23.918], [-29.269, 8.259, 23.918], [-33.877, 5.142, 23.918], [-36.18, 8.778, 23.918]]}, "notes_on_the_results": {"warnings": ["The first layer has been pulled out of shape. For 5 of its 10 Cu, the nearest atom of the film's other layers is 3.46 to 3.60 Å away, against 2.48 Å as it was laid. Parting the film just behind that layer wasn't calculated.", "In every placing that PET-MAD tried, some atom left its layer, so this interface is not abrupt."]}, "run_times": ["search of a film's placings with PET-MAD (188 atoms): 221 s on 16 vCPUs (AMD EPYC).", "r²SCAN+rVV10 relaxation of a slab, 6 runs (80 to 188 atoms): 100 to 1,687 s each on 16 vCPUs (AMD EPYC, Intel Xeon)."]}